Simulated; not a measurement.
{"formula": "SrSb3", "space_group": "C2/m", "property": "relaxed structure and formation energy", "method": {"name": "r²SCAN+rVV10", "program": "dft"}, "notes": ["A learned potential took the relaxation's first steps, and DFT finished it. No distortion of lower symmetry was looked for, except any that an order of spins or orbitals brings, so the crystal may be unstable against one.", "The values with spin–orbit coupling rest on a further run, with no atom moved. All the others leave it out.", "The hull is built from a list of measured and predicted phases of these elements, in the same method. Most of those were relaxed by a learned potential and then loosely by DFT, which in a few left the potential's cell as it was.", "The states at the Fermi level are averaged over about 0.1 eV.", "A label such as Sb1 counts that element's sites, in the structure's order.", "The formation energy is relative to fcc Sr (ferromagnetic in r²SCAN+rVV10, unlike the real metal; the moments lower that metal by about 8 meV per Sr atom) and rhombohedral Sb."], "caution": "Some of these results are doubtful; see the notes after them.", "structure": {"cell": {"a": 10.275, "b": 8.473, "c": 6.367, "beta": 111.77}, "sites": [["Sr", "4i", 0.163, 0, 0.3189], ["Sb", "4i", 0.4795, 0, 0.7662], ["Sb", "8j", 0.1378, 0.2196, 0.7892]], "relaxed_in": "r²SCAN+rVV10", "before_relaxation": {"source": "a calculated one, made by putting other elements into a structure from the Materials Project or the Crystallography Open Database and relaxing it with the learned potential PET-OMat", "space_group": "C2/m", "cell": {"a": 10.513, "b": 8.548, "c": 6.335, "beta": 112.48}, "sites": [["Sr", "4i", 0.1637, 0, 0.3021], ["Sb", "4i", 0.4768, 0, 0.7615], ["Sb", "8j", 0.1346, 0.2175, 0.7847]]}}, "values": {"formation_energy_eV_per_atom": -0.61, "energy_above_hull_meV_per_atom": 3, "cohesive_energy_eV_per_atom": 3.19, "band_gap_eV": 0.0, "states_at_fermi_level_per_eV_per_atom": 0.15, "unenhanced_sommerfeld_coefficient_mJ_per_K2_per_mol_of_atoms": 0.36, "density_g_per_cm3": 5.84, "volume_Å3_per_atom": 32.17, "magnetic_order": "none", "formation_energy_with_spin_orbit_eV_per_atom": -0.612, "band_gap_with_spin_orbit_eV": 0.0, "states_at_fermi_level_with_spin_orbit_per_eV_per_atom": 0.15, "dimensions_of_bonding": 3, "is_polar": false, "nearest_neighbours_Å": {"Sb–Sb": 2.85, "Sr–Sb": 3.37}, "neighbours": {"Sr": "10 Sb at 3.37 to 3.91 Å and 1 Sr at 4.20 Å [2 more Sb at 4.45 Å]", "Sb1": "3 Sb at 2.85 Å and 1 Sr at 3.44 Å [1 more Sr at 3.91 Å]", "Sb2": "2 Sb at 2.85 and 2.86 Å (98° apart) and 4 Sr at 3.37 to 3.78 Å [2 more Sb at 3.72 Å]"}, "lowest_mixture_of_other_formulas": [{"formula": "SrSb2", "space_group": "P2_1/m", "share_of_atoms": 0.75, "formation_energy_eV_per_atom": -0.818, "structure_is_from": "the Materials Project"}, {"formula": "Sb", "share_of_atoms": 0.25}], "energy_above_that_mixture_meV_per_atom": 3}, "notes_on_the_results": {"notes": ["Learned potentials relaxed some other structures of this formula and put them higher, and DFT didn't calculate them, so one may still be lower.", "The relaxed crystal is itself among the listed phases, one built by analogy with a form of BaSb₃.", "No moments survive from a start with parallel spins.", "Its electrons could fill whole bands, but these overlap the next by at least 0.85 eV."], "on_the_method": {"known_error": "On compounds with a large volume per atom in our tests, it missed measured formation enthalpies by 0.06 eV per atom and volumes by 1.7% on average. Its competing phases and elements may have used any of our builds. Put on one zero, their energies agreed within 0.13 meV per atom in nine of ten, but about one magnetic run in fifty ended in another state."}}, "run_times": {"relaxation_and_ground_state": ["The learned potential PET-MAD, first guess at the structure, which DFT may not use (8 atoms): 17 s on 4 vCPUs (AMD EPYC).", "r²SCAN+rVV10 single point, 2 runs (8 atoms): 11 s (147 k-points, light settings) and 15 s (36 k-points, spin-polarised) on 4 vCPUs (AMD EPYC).", "r²SCAN+rVV10 single point, 2 runs (8 atoms): 8 s (147 k-points, spin-polarised, light settings) and 11 s (336 k-points) on 16 vCPUs (AMD EPYC).", "r²SCAN+rVV10 relaxation, 2 runs (8 atoms): 16 s (144 k-points, 8 steps) and 22 s (336 k-points, 7 steps) on 16 vCPUs (AMD EPYC).", "r²SCAN+rVV10 single point with band energies (8 atoms, 175 k-points, bands at 242 k-points): 15 s on 16 vCPUs (AMD EPYC).", "r²SCAN+rVV10 single point with density of states (8 atoms, 75 k-points, 600-point k-mesh for the density of states): 13 s on 16 vCPUs (AMD EPYC).", "r²SCAN+rVV10+SOC single point with density of states (8 atoms, 75 k-points, 600-point k-mesh for the density of states): 32 s on 16 vCPUs (AMD EPYC).", "Together these used 34 vCPU-minutes."]}}